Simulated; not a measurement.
{"fragment": "Ni(CH3CH(CH3)NCHCHNC(CH3)CH3)(iPr-dad)", "formula": "NiC16H31N4", "abbreviations": {"iPr-dad": "1,4-diisopropyl-1,4-diazabutadiene, C8H16N2"}, "face": "NiAl(110)", "about": "Part of a network of reactions for the thermal atomic layer deposition of NiAl on itself. The slab was cut from the crystal at rev-vdW-DF2's lattice (a = 2.881 Å), and is 6.2 Å thick, with its lowest 50% of atoms held and Al and Ni outermost. In rev-vdW-DF2 it had the lowest surface energy of 8 endings of 5 low-index faces that aren't polar, each in its smallest cell, at chemical potentials midway between those of the film's equilibria with its two neighbouring solids. In rev-vdW-DF2's tests of this slab with Cl, CO and an adatom, a finer k-mesh than the energies' moved an energy of adsorption by up to 0.02 eV (1.2%), a wider cell (where the site was the same) by 0.01 eV (1.1%), and more held layers by 0.04 eV (2.9%), where the percentages are of those energies' mean size.", "method": "Plane-wave PAW DFT. rev-vdW-DF2 made the structures and vibrations, from starts that learned potentials proposed, and r²SCAN+rVV10, optB88-vdW and RPBE are single points on those structures. optB88-vdW is close kin to rev-vdW-DF2, so their agreement shows little, and RPBE has no dispersion, so it binds large fragments too weakly. A star marks what is adsorbed. Each fragment is alone in its cell on a clean face, where a film that grows is crowded and rough. Energies are electronic, with no zero-point energy unless they say so. The slab is Al56Ni56, with its lowest 56 atoms held, in a cell of 1.64 nm² by 25 Å, with a dipole correction. Its k-mesh is 2×2 shifted for structures and 3×3 for energies, which are extrapolated from a Gaussian smearing of 0.2 eV. Each energy had a search for lower electronic states. rev-vdW-DF2's also tested for a magnet, and the other methods have spin only where it found one. Free molecules and solids were relaxed in rev-vdW-DF2 too, in cells and meshes of their own, and each method has one cutoff for them and the slab. Atoms count as bonded within 1.22 times the sum of their covalent radii plus 0.1 Å, and hollows of different stacking aren't told apart. Wavenumbers are with the slab held still, so by the reduced mass the stretch of a bond to one of its atoms is too low, by up to about half where that atom is much the lighter.", "search": "The learned potential PET-MAD relaxed 112 starts, which were made by docking it at random sites. It then tried 96 changes to the lowest. Another learned potential relaxed 144 more starts. DFT relaxed 5 of the proposed structures. Its state came from none of those searches' starts, but from a second search or a saddle's descent.", "known_errors": ["Against 9 binding energies of H, O and small molecules on Ru, Rh and Ir, derived from measurements, the mean absolute error was 0.33 eV (29% of the mean size) in rev-vdW-DF2, 0.49 (43%) in r²SCAN+rVV10, 0.33 (29%) in optB88-vdW and 0.29 (25%) in RPBE. In rev-vdW-DF2, all of them were too strong. RPBE's error is mostly that of NH₃ and two alkanes, which it binds too weakly or not at all. In rev-vdW-DF2, 7 differences between them of over 0.2 eV (0.61 on average) were 25% off, and 100% had the right sign. So rev-vdW-DF2 missed our pass mark (0.2 eV and 25%, with differences under 50% off and 85% right in sign). Trends between faces are barely tested. No measured case had a halogen, a precursor or a large ligand, or was on Mo or a compound.", "In all 26 whole reactions that were checked against tabulated enthalpies (of metal halides, carbonyls and RuO₄), all four methods put the way from the gaseous precursor to the film too far uphill, by a mean 1.6 to 1.9 eV a molecule (47% to 57% of the mean size). Their spread doesn't show this error, and how it's shared among the steps is unknown.", "A random 75 early fragments were searched again, about three times as hard and from another seed. In rev-vdW-DF2 that found a state over 0.1 eV lower (3% of a mean formation energy) in 6 of them, by at most 0.8 eV. The larger ones among them had had about 50 to 65 starts on PET-MAD, where later ones have 112."], "first_starts_that_became_something_else_on_PET-MAD": {"Ni(CH3CH(CH3)NCHCHNC(CH3)CH3)(CH3CH(CH3)NCHCNCH(CH3)CH3)* + H*": 4, "Ni(CH3CH(CH3)NCCHNC(CH3)CH3)(iPr-dad)* + H*": 3, "Ni(cyclo[CH(CHNC(CH3)2)CH(NCH(CH3)2)N(CH(CH3)2)CH(NCH(CH3)2)])*": 1}, "formation_energy_eV": {"reaction": "Ni(solid) + 16 CH4(g) + 4 NH3(g) → Ni(CH3CH(CH3)NCHCHNC(CH3)CH3)(iPr-dad)* + 22.5 H2(g)", "rev-vdW-DF2": 13.81, "r²SCAN+rVV10": 15.61, "optB88-vdW": 13.39, "RPBE": 20.88, "range": "7.49 eV, 47% of their mean size (2.22 eV without RPBE)", "signs": "agree"}, "in_rev-vdW-DF2": {"bonded": "Ni to 2 Al and 1 Ni; N to 1 Al and 1 Ni; C to 1 Al and 1 Ni; C to 1 Ni (×2); N to 1 Al (×2)", "bonds_to_the_slab_Å": {"Ni1–Ni(s)": [2.39], "Ni1–Al(s)": [2.6, 2.91], "N12–Al(s)": [1.96], "N12–Ni(s)": [2.17], "C13–Ni(s)": [2.06], "C13–Al(s)": [2.49], "C15–Ni(s)": [2.05], "N17–Al(s)": [1.96], "C38–Ni(s)": [2.05], "N42–Al(s)": [1.99]}, "own_bonds_Å": {"C2–C6": 1.53, "C6–C8": 1.52, "C6–N12": 1.51, "N12–C13": 1.44, "C13–C15": 1.42, "Ni1–N17": 1.91, "C15–N17": 1.45, "N17–C18": 1.5, "C18–C20": 1.52, "C18–C24": 1.53, "C28–C32": 1.5, "C32–C33": 1.49, "Ni1–N37": 1.88, "C32–N37": 1.31, "N37–C38": 1.46, "C38–C40": 1.47, "C40–N42": 1.3, "N42–C43": 1.48, "C43–C45": 1.53, "C43–C49": 1.53}, "bader_charge_e": -2.08, "bader_charges_e": {"Ni1": 0.23, "C2": 0.0, "C6": 0.31, "C8": 0.0, "N12": -1.26, "C13": 0.16, "C15": 0.15, "N17": -1.25, "C18": 0.31, "C20": 0.0, "C24": 0.01, "C28": -0.01, "C32": 0.56, "C33": 0.01, "N37": -1.15, "C38": 0.14, "C40": 0.6, "N42": -1.34, "C43": 0.32, "C45": 0.03, "C49": 0.01}, "work_function_eV": {"clean": 4.87, "with_it": 3.32}, "d_band_centre_of_the_bonded_atoms_when_clean_eV": -1.54, "largest_move_of_a_slab_atom_Å": 0.21, "poses_and_their_eV_above_it_on_the_structures_mesh": [["Ni to 2 Al and 1 Ni; N to 1 Al and 1 Ni; C to 1 Al and 1 Ni; C to 1 Ni (×2); N to 1 Al (×2)", 0.0], ["Ni to 1 Al and 1 Ni; N to 1 Al (×4); C to 1 Ni (×4)", 0.13], ["Ni to 2 Al and 1 Ni; N to 1 Al and 1 Ni; C to 1 Al; N to 1 Al (×2); C to 1 Ni (×2)", 0.27], ["Ni to 2 Al and 1 Ni; N to 1 Al and 1 Ni; C to 1 Ni (×2); N to 1 Al (×2)", 0.28], ["Ni to 1 Al and 1 Ni; N to 1 Al (×3); C to 1 Ni (×3)", 0.44]], "structure_Å": "Ni1 0.00 0.00 1.95; C2 5.65 -3.75 3.19; H3 4.86 -4.51 3.08; H4 6.47 -4.02 2.51; H5 6.03 -3.80 4.23; C6 5.14 -2.34 2.88; H7 4.38 -2.08 3.64; C8 6.27 -1.32 3.03; H9 5.96 -0.32 2.70; H10 7.16 -1.61 2.44; H11 6.58 -1.28 4.08; N12 4.41 -2.26 1.56; C13 3.07 -2.72 1.73; H14 2.98 -3.70 2.24; C15 1.89 -1.92 1.83; H16 1.07 -2.45 2.33; N17 1.85 -0.48 1.94; C18 2.60 0.05 3.14; H19 3.66 -0.19 2.98; C20 2.46 1.56 3.26; H21 3.16 1.93 4.03; H22 1.44 1.85 3.55; H23 2.70 2.07 2.31; C24 2.11 -0.63 4.42; H25 1.05 -0.39 4.60; H26 2.70 -0.26 5.28; H27 2.22 -1.72 4.39; C28 -3.79 1.33 3.48; H29 -4.42 1.62 2.62; H30 -3.94 2.09 4.26; H31 -4.16 0.36 3.85; C32 -2.34 1.29 3.08; C33 -1.51 2.48 3.43; H34 -1.47 2.61 4.53; H35 -1.97 3.39 3.01; H36 -0.50 2.40 3.02; N37 -1.80 0.29 2.43; C38 -2.58 -0.85 1.97; H39 -3.66 -0.76 2.22; C40 -2.13 -2.07 2.65; H41 -1.73 -1.97 3.68; N42 -2.27 -3.25 2.13; C43 -2.09 -4.46 2.97; H44 -2.19 -5.31 2.26; C45 -3.23 -4.56 3.99; H46 -4.21 -4.50 3.49; H47 -3.17 -3.75 4.73; H48 -3.17 -5.52 4.52; C49 -0.70 -4.54 3.60; H50 0.06 -4.51 2.81; H51 -0.60 -5.49 4.14; H52 -0.52 -3.72 4.31; Al(s) -0.16 -1.63 -0.06; Al(s) 2.24 0.09 0.10; Ni(s) -0.12 0.93 -0.25; Al(s) 4.72 -3.39 0.00; Ni(s) 4.68 -0.82 -0.04; Ni(s) 2.10 -2.61 -0.09; Ni(s) -2.54 -0.86 -0.08; Al(s) -2.49 -3.40 0.15"}, "run_times": ["a search for a fragment's poses with the learned potential PET-MAD (164 atoms): 3,293 s on 16 vCPUs (AMD EPYC).", "relaxations with a learned potential, and not DFT (164 atoms): 63 s on one shared H100.", "rev-vdW-DF2 relaxation of a slab, 6 runs (112 to 164 atoms): 39 to 1,261 s each on 16 vCPUs (AMD EPYC, Intel Xeon).", "rev-vdW-DF2 single point on a slab, with a search for lower electronic states, 3 runs (112 to 164 atoms): 30 to 433 s each on 16 vCPUs (AMD EPYC).", "r²SCAN+rVV10 single point on a slab, with a search for lower electronic states, 2 runs (112 to 164 atoms): 181 to 564 s each on 16 vCPUs (AMD EPYC).", "optB88-vdW single point on a slab, with a search for lower electronic states, 2 runs (112 to 164 atoms): 49 to 269 s each on 16 vCPUs (AMD EPYC, Intel Xeon).", "RPBE single point on a slab, with a search for lower electronic states, 2 runs (112 to 164 atoms): 39 to 84 s each on 16 vCPUs (AMD EPYC).", "rev-vdW-DF2 force constants of an adsorbate by finite differences in the DFT code, 9 runs (164 atoms): 1,011 to 2,612 s each on 16 vCPUs (AMD EPYC, Intel Xeon)."]}